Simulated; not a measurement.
{"formula": "CeOsGe3", "space_group": "I4mm", "property": "Bader charges", "method": {"name": "r²SCAN, with Bader's analysis of the density", "program": "our DFT code", "known_error": "In our tests on over 100 crystals, our DFT code's and VASP's mean charges of an element differed by 0.01 e in the median, and by about 0.3 e at most, in perchlorates, where our DFT code's match a calculation with all the electrons."}, "notes": ["Sites are numbered by element in the order of the structure's list, and are given only where an element's atoms differ by 0.05 e or more.", "A Bader charge is not an oxidation state: in a salt it's usually smaller, and in an alloy it also counts how the atoms share the space.", "Our own script averages the atoms' charges, and gives any maximum of the density on a bond between two like atoms of a non-metal or metalloid to those atoms.", "Electrons between the atoms, as in an electride, count as an atom's unless the density has a maximum there.", "The values leave out spin–orbit coupling.", "The remaining notes are on the crystal's structure and ground state.", "r²SCAN leaves the 4f electron of trivalent Ce at the Fermi level, which can make an insulator a metal. A partly filled 4f shell has several states in r²SCAN, and a calculation can end in one that is up to 0.1 eV per atom above the lowest.", "r²SCAN can give a metal moments that are too large, or that the real one lacks, and can choose the wrong order."], "values": {"mean_charges_e": {"Ce": 1.57, "Os": -1.04, "Ge": -0.18}, "charges_of_unlike_sites_e": {"Ge1": -0.42, "Ge2": -0.05}, "mean_basin_volumes_Å3": {"Ce": 20.9, "Os": 22.5, "Ge": 18.4}}, "structure": {"cell": {"a": 4.41, "c": 10.154}, "sites": [["Ce", "2a", 0, 0, 0], ["Os", "2a", 0, 0, 0.3376], ["Ge", "2a", 0, 0, 0.5703], ["Ge", "4b", 0, 0.5, 0.2356]], "relaxed_in": "r²SCAN", "starting_structure": "a calculated one, made by putting other elements into a structure from the Materials Project or the Crystallography Open Database and relaxing it with the learned potential PET-OMat"}, "ground_state": {"method": "r²SCAN", "program": "our DFT code", "energy_above_hull_meV_per_atom": 0, "magnetic_order": "antiferromagnetic"}, "run_times": {"this_property": ["Our DFT code, r²SCAN single point with Bader charges (10 atoms, 512 k-points, spin-polarised): 5.1 min on 16 vCPUs (Intel Xeon)."]}}